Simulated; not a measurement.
{"material": "Imm2 Cu₂GeTe₃(121) on I4/mcm Pt₃Ge(101)", "family": "joints between two conductors", "design": {"substrate": "Pt3Ge", "film": "Cu2GeTe3", "fit": 1}, "method": "One abrupt interface between two stoichiometric slabs in vacuum, at 0 K, with the film strained to the substrate. Indices are on the axes of each space group's standard setting. Each crystal was relaxed beforehand in r²SCAN+rVV10 in VASP. The learned potential PET-MAD ranked its faces and endings, and with D3 chose the arrangement, and but for magnetic metals and some other magnets set the film's thinning and inner displacements and each slab's far face, which DFT holds as they are. r²SCAN+rVV10 in our DFT code (PAW, 480 eV, dipole correction) relaxed up to 6 Å on each side of the interface, and the same atoms of each slab alone, for up to three pairs of endings. The values are those of the pair with the highest work of separation less the cost of its two cuts, which is the potential's less what the bare slabs gain in DFT.", "check_against_measurements": {"summary": "The works were compared with published values for 30 pairs. The 6 pairs of solid elements, whose values rest on estimated surface energies, were 0.27 J/m² off (root mean square), but the 24 of a metal on a carbide, nitride or boride, mostly measured as liquid drops and then raised by 28% (the median by which the solid metals' calculated surface energies exceed their liquids' measured surface tensions), were 1.3 J/m² too high on average, and their differences hardly beat predicting none (1.15 against 1.26 J/m²). The work functions of 41 faces, nearly all of elements, were 0.31 eV off, and 0.11 eV too low on average. Works between other compounds, and the distance, are unchecked. About a fifth of the library was added after this comparison: most of its magnets, ordered alloys and semimetals, every crystal of over 24 atoms, and those with Pr, Nd or a noble gas.", "properties": {"work of separation": {"bar": "missed, with an error in a change of 1.18 J/m², against a bar of 0.45 and 1.44 for predicting no change", "least_change_taken_as_resolved": "1.45 J/m²"}, "contact potential": {"bar": "missed, with an error in a change of 0.41 eV, against a bar of 0.30 and 0.82 for predicting no change", "least_change_taken_as_resolved": "0.45 eV"}}}, "warnings": ["Nothing tests how far the two crystals would react in time, or whether this interface could be grown. Other faces, endings or oxygen contents can give very different values."], "caution": "Some of these results are doubtful; see the notes after them.", "substrate": {"formula": "Pt3Ge", "space_group": "I4/mcm", "lattice_lengths_A": [5.519, 5.519, 7.98], "face": "(101)", "cells_in_the_ending": 1, "outer_planes_before_relaxing": "Pt₂Ge, Pt at 0.5 Å, Pt₂Ge at 2.4 Å, Pt at 2.8 Å", "on_the_relaxed_bare_face": "each element's outermost atom lies at a depth of 0.0 Å for Ge and 0.1 Å for Pt", "bare_work_function_eV": 5.39}, "film": {"formula": "Cu2GeTe3", "space_group": "Imm2", "lattice_lengths_A": [4.28, 12.592, 5.886], "face": "(121)", "cells_in_the_ending": 1, "outer_planes_before_relaxing": "Te, Ge at 0.3 Å, CuTe at 1.1 Å, CuTe at 2.2 Å", "on_the_relaxed_bare_face": "each element's outermost atom lies at a depth of 0.0 Å for Te, 0.3 Å for Ge and 2.0 Å for Cu", "note": "The lattice lengths are the unstrained crystal's, and the bare levels the strained film's.", "bare_work_function_eV": 4.97}, "fit": "2 cells of Cu₂GeTe₃(121) on 4 of Pt₃Ge(101), with [3-1-1] along [1-3-1], in 107.1 Å² and 144 atoms; the film is strained by +1.8% and +0.5% in the plane and −0.9% along its normal", "values": {"work_of_separation_J_per_m2": 1.62, "shortest_distance_across_A": 2.5, "contact_potential_eV": -0.42}, "standard_errors": {}, "definitions": {"work_of_separation_J_per_m2": "The energy to part the interface into two relaxed slabs, with the film still strained.", "shortest_distance_across_A": "The shortest distance between an atom of the substrate and one of the film.", "contact_potential_eV": "The film's work function less the substrate's, on the bare faces that join."}, "search": ["the learned potential PET-MAD, with D3's dispersion, relaxed 32 placings, and has a work of separation of 1.62 J/m² for this one", "Pt₃Ge ends, before relaxing and in one cell of its face, in Pt₂Ge, Pt at 0.5 Å, Pt₂Ge at 2.4 Å, Pt at 2.8 Å", "Cu₂GeTe₃ ends, before relaxing and in one cell of its face, in Te, Ge at 0.3 Å, CuTe at 1.1 Å, CuTe at 2.2 Å"], "other_endings": [], "bonding": "shortest distance across 2.50 Å (Ge–Pt, the film's atom first); contacts within 1.17 times their covalent radii and 0.7 Å of both atoms' shortest: Ge–Pt 4.7 per nm² at 2.50–2.86 Å, Te–Pt 7.5 per nm² at 2.58–3.01 Å, Cu–Pt 5.6 per nm² at 2.59–2.78 Å", "structure": {"cell_A": [[8.278, 4.851, 0.0], [-5.519, 9.702, 0.0], [0.0, 0.0, 38.4]], "symbols": "Pt Pt Ge Pt Pt Pt Ge Pt Pt Pt Ge Pt Pt Pt Ge Pt Pt Pt Ge Pt Pt Pt Ge Pt Pt Pt Ge Pt Pt Pt Ge Pt Pt Pt Ge Pt Pt Pt Ge Pt Pt Pt Ge Pt Pt Pt Ge Pt Pt Pt Ge Pt Pt Pt Ge Pt Pt Pt Ge Pt Pt Pt Ge Pt Pt Pt Ge Pt Pt Pt Ge Pt Pt Pt Ge Pt Pt Pt Ge Pt Pt Pt Ge Pt Pt Pt Ge Pt Pt Pt Ge Pt Pt Pt Ge Pt Cu Te Cu Te Ge Te Cu Te Cu Te Ge Te Cu Te Cu Te Ge Te Cu Te Cu Te Ge Te Cu Te Cu Te Ge Te Cu Te Cu Te Ge Te Cu Te Cu Te Ge Te Cu Te Cu Te Ge Te", "substrate_atoms": 96, "positions_from_the_learned_potential_A": [[-1.05, 5.62, 7.08], [-0.19, 8.44, 7.26], [2.88, 8.37, 6.95], [1.61, 6.29, 7.33], [3.68, 7.29, 9.17], [0.06, 5.18, 9.55], [2.58, 5.09, 9.29], [1.04, 7.82, 9.73], [4.48, 8.87, 11.44], [2.76, 6.63, 11.7], [-0.0, 6.63, 11.7], [1.7, 9.24, 11.97], [1.06, 5.6, 13.71], [-0.04, 8.13, 13.89], [2.98, 8.1, 13.77], [-1.72, 5.79, 14.38], [1.82, 7.41, 15.8], [0.15, 5.13, 16.32], [2.68, 5.12, 16.46], [-0.93, 7.72, 16.43], [1.2, 8.64, 18.18], [3.08, 6.61, 18.45], [-0.2, 6.53, 18.49], [3.87, 9.22, 18.85], [1.71, 10.47, 7.08], [2.57, 13.3, 7.26], [-2.64, 8.37, 6.95], [4.37, 11.14, 7.33], [-1.84, 7.29, 9.17], [2.82, 10.03, 9.55], [5.34, 9.94, 9.29], [3.8, 12.67, 9.73], [-1.04, 8.87, 11.44], [-2.76, 6.63, 11.7], [2.76, 11.49, 11.7], [-3.82, 9.24, 11.97], [3.82, 10.45, 13.71], [2.72, 12.98, 13.91], [-2.56, 8.1, 13.78], [1.03, 10.62, 14.39], [-3.68, 7.41, 15.83], [2.95, 9.95, 16.28], [-2.77, 5.11, 16.51], [1.8, 12.52, 16.45], [-4.41, 8.73, 18.18], [-2.64, 6.55, 18.55], [2.76, 11.37, 18.49], [-1.81, 9.16, 18.97], [-3.81, 10.47, 7.08], [2.57, 3.59, 7.26], [5.64, 3.52, 6.95], [-1.15, 11.14, 7.33], [0.92, 12.14, 9.17], [-2.7, 10.03, 9.55], [-0.18, 9.94, 9.29], [3.8, 2.97, 9.73], [1.72, 13.72, 11.44], [-0.0, 11.49, 11.7], [2.76, 1.78, 11.7], [4.46, 4.39, 11.97], [-1.7, 10.45, 13.71], [2.72, 3.28, 13.86], [0.22, 12.94, 13.77], [1.03, 0.91, 14.39], [-0.93, 12.32, 15.81], [-2.56, 9.97, 16.31], [-0.05, 10.07, 16.52], [1.83, 2.84, 16.36], [3.94, 3.88, 18.28], [0.28, 11.46, 18.68], [2.84, 1.71, 18.4], [6.55, 4.43, 18.94], [4.47, 5.62, 7.08], [5.33, 8.44, 7.26], [0.12, 3.52, 6.95], [7.13, 6.29, 7.33], [0.92, 2.44, 9.17], [5.58, 5.18, 9.55], [8.1, 5.09, 9.29], [6.56, 7.82, 9.73], [1.72, 4.01, 11.44], [-0.0, 1.78, 11.7], [5.52, 6.63, 11.7], [-1.06, 4.39, 11.97], [6.58, 5.6, 13.71], [5.5, 8.14, 13.87], [0.2, 3.23, 13.79], [3.79, 5.77, 14.37], [-0.95, 2.64, 15.86], [5.69, 5.12, 16.3], [-0.12, 0.34, 16.48], [4.59, 7.69, 16.37], [-1.6, 3.9, 18.43], [0.38, 1.93, 18.45], [5.54, 6.58, 18.45], [1.12, 4.56, 18.84], [-0.03, 0.6, 30.61], [-0.58, 9.07, 31.45], [0.02, 11.07, 29.97], [3.96, 3.24, 30.45], [4.91, 5.49, 29.6], [-3.9, 9.62, 28.98], [2.62, 2.25, 28.53], [1.92, 11.08, 28.3], [2.67, 13.36, 27.43], [6.21, 5.26, 27.2], [0.22, 10.17, 26.54], [-1.87, 11.72, 26.2], [4.54, 4.3, 25.45], [-4.26, 8.29, 25.3], [-3.43, 10.58, 24.56], [1.48, 9.69, 24.23], [2.28, 12.21, 23.62], [5.67, 3.94, 23.14], [-0.61, 8.88, 22.97], [-2.31, 10.67, 22.32], [4.83, 3.34, 20.7], [3.65, 11.6, 21.49], [2.81, 7.72, 20.64], [0.31, 9.55, 20.51], [1.35, 7.88, 30.61], [6.32, 6.64, 31.45], [-1.36, 3.79, 29.97], [-2.94, 5.67, 30.45], [-1.99, 7.92, 29.6], [3.0, 7.19, 28.98], [4.0, 9.53, 28.53], [0.54, 3.8, 28.3], [1.29, 6.09, 27.43], [-0.69, 7.69, 27.2], [-1.16, 2.9, 26.54], [5.03, 9.3, 26.2], [-2.23, 6.66, 25.31], [2.57, 5.93, 25.19], [3.56, 8.18, 24.45], [0.13, 2.51, 24.24], [0.99, 4.97, 23.31], [-1.18, 6.41, 22.92], [6.63, 6.27, 22.8], [4.91, 8.02, 22.27], [-2.6, 5.07, 20.7], [2.51, 4.78, 21.02], [-3.61, 9.05, 20.63], [-0.31, 0.84, 20.68]], "relaxed_positions_A": [[-1.05, 5.62, 7.08], [-0.19, 8.44, 7.26], [2.88, 8.37, 6.95], [1.61, 6.29, 7.33], [3.68, 7.29, 9.17], [0.06, 5.18, 9.55], [2.58, 5.09, 9.29], [1.04, 7.82, 9.73], [4.48, 8.87, 11.44], [2.76, 6.63, 11.7], [0.0, 6.63, 11.7], [1.7, 9.24, 11.97], [1.06, 5.6, 13.71], [0.0, 8.16, 13.92], [2.9, 8.14, 13.84], [-1.7, 5.86, 14.29], [1.81, 7.29, 15.89], [0.07, 5.07, 16.28], [2.83, 5.01, 16.38], [-0.94, 7.69, 16.45], [1.19, 8.57, 18.29], [3.11, 6.52, 18.45], [-0.13, 6.42, 18.49], [3.92, 9.2, 18.77], [1.71, 10.47, 7.08], [2.57, 13.3, 7.26], [-2.64, 8.37, 6.95], [4.37, 11.14, 7.33], [-1.84, 7.29, 9.17], [2.82, 10.03, 9.55], [5.34, 9.94, 9.29], [3.8, 12.67, 9.73], [-1.04, 8.87, 11.44], [-2.76, 6.63, 11.7], [2.76, 11.49, 11.7], [-3.82, 9.24, 11.97], [3.82, 10.45, 13.71], [2.74, 13.01, 13.94], [-2.59, 8.14, 13.82], [1.05, 10.71, 14.3], [-3.7, 7.29, 15.85], [2.81, 9.89, 16.26], [-2.62, 5.04, 16.44], [1.8, 12.48, 16.48], [-4.33, 8.71, 18.17], [-2.59, 6.52, 18.48], [2.83, 11.39, 18.58], [-1.72, 9.17, 18.91], [-3.81, 10.47, 7.08], [2.57, 3.59, 7.26], [5.64, 3.52, 6.95], [-1.15, 11.14, 7.33], [0.92, 12.14, 9.17], [-2.7, 10.03, 9.55], [-0.18, 9.94, 9.29], [3.8, 2.97, 9.73], [1.72, 13.72, 11.44], [0.0, 11.49, 11.7], [2.76, 1.78, 11.7], [4.46, 4.39, 11.97], [-1.7, 10.45, 13.71], [2.75, 3.31, 13.89], [0.16, 12.98, 13.82], [1.07, 0.97, 14.34], [-0.95, 12.21, 15.88], [-2.58, 9.91, 16.27], [0.06, 9.97, 16.44], [1.77, 2.82, 16.37], [4.0, 3.77, 18.33], [0.35, 11.42, 18.62], [2.78, 1.66, 18.37], [6.67, 4.47, 18.81], [4.47, 5.62, 7.08], [5.33, 8.44, 7.26], [0.12, 3.52, 6.95], [7.13, 6.29, 7.33], [0.92, 2.44, 9.17], [5.58, 5.18, 9.55], [8.1, 5.09, 9.29], [6.56, 7.82, 9.73], [1.72, 4.01, 11.44], [0.0, 1.78, 11.7], [5.52, 6.63, 11.7], [-1.06, 4.39, 11.97], [6.58, 5.6, 13.71], [5.51, 8.17, 13.88], [0.17, 3.26, 13.81], [3.81, 5.86, 14.29], [-0.99, 2.55, 15.89], [5.61, 5.06, 16.27], [-0.09, 0.24, 16.36], [4.55, 7.71, 16.36], [-1.56, 3.89, 18.49], [0.28, 1.79, 18.43], [5.57, 6.59, 18.39], [1.17, 4.41, 18.75], [-0.09, 0.55, 30.64], [-0.64, 9.02, 31.48], [-0.04, 11.01, 30.0], [3.9, 3.19, 30.48], [4.85, 5.44, 29.62], [-3.96, 9.56, 29.01], [2.56, 2.2, 28.56], [1.86, 11.03, 28.33], [2.61, 13.31, 27.46], [6.15, 5.21, 27.23], [0.16, 10.12, 26.57], [-1.93, 11.67, 26.23], [4.47, 4.26, 25.47], [-4.31, 8.23, 25.34], [-3.54, 10.55, 24.62], [1.44, 9.65, 24.28], [2.23, 12.18, 23.64], [5.61, 3.93, 23.16], [-0.6, 8.82, 22.98], [-2.34, 10.6, 22.41], [5.08, 3.44, 20.66], [3.64, 11.58, 21.5], [2.77, 7.83, 20.56], [0.27, 9.66, 20.59], [1.29, 7.82, 30.64], [6.26, 6.59, 31.48], [-1.42, 3.74, 30.0], [-3.0, 5.62, 30.48], [-2.05, 7.86, 29.62], [2.94, 7.14, 29.01], [3.94, 9.47, 28.56], [0.48, 3.75, 28.33], [1.23, 6.04, 27.46], [-0.75, 7.64, 27.23], [-1.22, 2.84, 26.57], [4.97, 9.25, 26.23], [-2.29, 6.6, 25.32], [2.5, 5.87, 25.21], [3.51, 8.1, 24.49], [0.04, 2.48, 24.26], [1.0, 4.9, 23.24], [-1.19, 6.35, 22.95], [6.54, 6.26, 22.79], [4.82, 8.02, 22.29], [-2.66, 5.06, 20.68], [2.66, 4.83, 20.81], [-3.53, 9.02, 20.63], [-0.31, 0.74, 20.75]], "largest_force_eV_per_A": 0.061}, "notes_on_the_results": {"warnings": ["The joined cell has rearranged, moving an atom of Cu in Cu₂GeTe₃ by 1.3 Å, and another search could end elsewhere."]}, "run_times": ["structure search with the learned potential PET-MAD and D3 (144 atoms): 279 s on 16 vCPUs (AMD EPYC).", "r²SCAN+rVV10 relaxation of a slab in our DFT code, 3 runs (48 to 144 atoms): 107 to 1,293 s each on 16 vCPUs (Intel Xeon).", "r²SCAN+rVV10 single point of a slab in our DFT code (144 atoms): 210 s on 60 vCPUs (AMD EPYC).", "r²SCAN+rVV10 single point of a slab in our DFT code, 2 runs (48 to 96 atoms): 225 to 303 s each on 16 vCPUs (Intel Xeon)."]}